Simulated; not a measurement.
{"formula": "NbV2Co9", "space_group": "P4/mmm", "property": "Bader charges", "method": {"name": "r²SCAN, with Bader's analysis of the density", "program": "our DFT code", "known_error": "In our tests on over 100 crystals, our DFT code's and VASP's mean charges of an element differed by 0.01 e in the median, and by about 0.3 e at most, in perchlorates, where our DFT code's match a calculation with all the electrons."}, "notes": ["Sites are numbered by element in the order of the structure's list, and are given only where an element's atoms differ by 0.05 e or more.", "A Bader charge is not an oxidation state: in a salt it's usually smaller, and in an alloy it also counts how the atoms share the space.", "Our own script averages the atoms' charges, and gives any maximum of the density on a bond between two like atoms of a non-metal or metalloid to those atoms.", "Electrons between the atoms, as in an electride, count as an atom's unless the density has a maximum there.", "The remaining notes are on the crystal's structure and ground state.", "r²SCAN puts the magnetic metals Cr, Fe and Co too low in energy beside many of their compounds, so one that has been made can seem unstable, most of all where that element is among its competing phases.", "r²SCAN can give a metal moments that are too large, or that the real one lacks, and can choose the wrong order."], "values": {"mean_charges_e": {"Nb": 1.21, "V": 1.09, "Co": -0.38}, "charges_of_unlike_sites_e": {"Co1": -0.42, "Co2": -0.37, "Co3": -0.32, "Co4": -0.4}, "mean_basin_volumes_Å3": {"Nb": 12.0, "V": 9.0, "Co": 11.6}}, "structure": {"cell": {"a": 3.575, "c": 10.522}, "sites": [["Nb", "1a", 0, 0, 0], ["V", "2g", 0, 0, 0.334], ["Co", "1c", 0.5, 0.5, 0], ["Co", "2e", 0, 0.5, 0.5], ["Co", "2h", 0.5, 0.5, 0.3381], ["Co", "4i", 0, 0.5, 0.1763]], "relaxed_in": "r²SCAN", "starting_structure": "a calculated one from the Alexandria database"}, "ground_state": {"method": "r²SCAN", "program": "our DFT code", "energy_above_hull_meV_per_atom": 48, "magnetic_order": "ferrimagnetic"}, "run_times": {"this_property": ["Our DFT code, r²SCAN single point with Bader charges (12 atoms, 726 k-points, spin-polarised): 49 s on 16 vCPUs (AMD EPYC)."]}}